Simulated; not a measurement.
{"material": "amorphous Ge₃₀Te₅₄Se₁₆", "family": "infrared chalcogenide glasses", "design": {"base": "Te", "second": "Ge", "second_percent": 30, "third": "Se", "third_percent": 16, "fourth": null, "fourth_percent": 0}, "nominal_atomic_percent": {"Ge": 30.0, "Se": 16.0, "Te": 54.0}, "method": "A learned potential (a NEP) cooled 6 melts of about 100 atoms (starting temperature 1200 K) at 0.7 K/ps, under 0.3 GPa, and another, PET-MAD, annealed them. r²SCAN+rVV10 then relaxed each glass's atoms and volume at 0 K. The melts were cooled under a load, which was chosen to bring six trial glasses near their measured densities. So fast a quench leaves more disorder than a real glass has, and the composition may really crystallise or unmix. VASP then calculated the cells in r²SCAN+rVV10 at one k-point, without spin. A cell counts as relaxed if no force is over 0.15 eV/Å. A learned potential proposes how the ions follow a strain or a field, and directions in which it slides are pinned. That can leave one cell's modulus a fifth too high. The moduli are Voigt's averages, an upper bound. Neighbours are counted within 0.4 Å of the sum of their covalent radii but not across four-membered rings, and their means are over the atoms. The mean bond length averages each kind of bond's median. The formation energy is from the elements' crystals and molecules, whose runs had their own cutoff and k-meshes, with no correction. The electrons' responses are plain r²SCAN's. The spectrum is of independent electrons on a finer mesh, with the empty bands raised by HSE06's shift. Tauc's line is fitted where α is 100,000 to 400,000 per cm. The index is at 1550 nm, from that spectrum alone. The index leaves out the defects' absorption, below the Tauc gap or under 0.25 eV in r²SCAN. A nearly gapless cell's index can be a fifth from the others'.", "check_against_measurements": {"summary": "Against measurements on chalcogenide films and glasses, this method's mean error, and its root-mean-square error in a change, were: density 3% low and 4% (32 cases, and 1 with no value); Young's modulus 14% low and 20% (32 cases); index 7% high and 11% (18 cases); dielectric constant κ 4% high and 24% (8 cases, and 2 with no value); Tauc gap 22% low and 29% (27 cases). Over amorphous materials of all sorts, they were 1% high and 2% for 50 bond lengths, and 1% high and 13% for 53 coordination numbers. Between like materials the Tauc gap did no better than predicting no change. There were too few cases to judge dielectric constant κ. No formation energy or thermal conductivity was compared.", "properties": {"density": {"bar": "met", "least_change_taken_as_resolved": "10%"}, "Young's modulus": {"bar": "missed, with an error in a change of 20%, against a bar of 13% and 44% for predicting no change", "least_change_taken_as_resolved": "22%"}, "refractive index": {"bar": "missed, with an error in a change of 11%, against a bar of 3.5% and 22% for predicting no change", "least_change_taken_as_resolved": "13%"}, "mean bond length": {"bar": "missed, with an error in a change of 2.7% among films, against a bar of 2% and 22% for predicting no change", "least_change_taken_as_resolved": "4%"}, "mean coordination number": {"bar": "missed, with an error in a change of 13% (15% among films), against a bar of 10% and 69% for predicting no change", "least_change_taken_as_resolved": "17%"}}, "failed": {"Tauc gap, between like materials": "an error in a change of 29%, against a bar of 9% and 24% for predicting no change"}}, "remarks": ["Tauc's line is fitted to the cells' mean r²SCAN spectrum of independent electrons, raised by that much, where α is 100,000 to 400,000 cm⁻¹."], "density_g_per_cm3": {"mean": 5.142, "standard_error": 0.031, "cells": 6}, "youngs_modulus_gpa": {"mean": 19.078, "standard_error": 0.449, "cells": 6}, "refractive_index": {"mean": 3.918, "standard_error": 0.109, "cells": 4}, "static_dielectric_constant": {"mean": 19.13, "standard_error": 2.675, "cells": 2}, "tauc_gap_ev": {"mean": 0.64, "standard_error": 0.035, "cells": 4}, "mean_coordination": {"mean": 2.617, "standard_error": 0.01, "cells": 6}, "mean_bond_length_angstrom": {"mean": 2.597, "standard_error": 0.002, "cells": 6}, "formation_energy_ev_per_atom": {"mean": -0.003, "standard_error": 0.001, "cells": 6}, "reuss_lower_bound_on_youngs_modulus_gpa": 16.799, "neighbours": {"Ge": {"Ge": {"number": 0.244, "median_distance_angstrom": 2.532}, "Se": {"number": 1.067, "median_distance_angstrom": 2.4}, "Te": {"number": 2.467, "median_distance_angstrom": 2.631}}, "Se": {"Ge": {"number": 2.0, "median_distance_angstrom": 2.4}, "Te": {"number": 0.073, "median_distance_angstrom": 2.6}}, "Te": {"Ge": {"number": 1.37, "median_distance_angstrom": 2.631}, "Se": {"number": 0.022, "median_distance_angstrom": 2.6}, "Te": {"number": 0.741, "median_distance_angstrom": 2.798}}}, "spectrum": {"note": "Near and below the gap it includes the defect states that so fast a quench leaves.", "photon_energy_ev": [0.1, 0.6, 1.1, 1.6, 2.1, 2.6, 3.1, 3.6], "epsilon_2": [0.0, 0.403, 4.486, 8.642, 10.617, 11.176, 10.598, 10.134]}, "notes_on_the_results": {"remarks": ["Cell 1 gave no response to a field. Its ε∞ was very uneven or far too large, as a level in the gap can make it, and is left out.", "Cell 3 gave no response to a field. Its ε∞ was very uneven or far too large, as a level in the gap can make it, and is left out.", "HSE06's highest filled and lowest empty levels at Γ, which may be a defect's, lie 0.65, 0.99, 0.97, 0.67 eV apart in the cells. It puts the six levels on each side of the gap 0.36 eV further apart, on average, than r²SCAN does.", "The cells' own indices are 3.865, 3.669, 3.939, 4.190, and those cells' mean density is 5.123 g/cm³.", "These cells' mean spectrum absorbs at the index's wavelength (α is about 20,000 cm⁻¹), so that figure is the real part."]}, "run_times": ["melt and quench on a learned NEP in LAMMPS, and an anneal on PET-MAD-S 1.6, 6 runs (100 atoms): 941 to 1,398 s each on 4 vCPUs (AMD EPYC).", "r²SCAN+rVV10 relaxation in VASP, 6 runs (100 atoms): 719 to 1,216 s each on 16 vCPUs (AMD EPYC, Intel Xeon).", "r²SCAN response to a field in VASP, 4 runs (100 atoms): 2,917 to 4,299 s each on 16 vCPUs (AMD EPYC).", "r²SCAN+rVV10 force constants in VASP, 4 runs (100 atoms): 693 to 1,185 s each on 16 vCPUs (AMD EPYC).", "r²SCAN+rVV10 elastic constants in VASP, 6 runs (100 atoms): 857 to 1,564 s each on 16 vCPUs (AMD EPYC, Intel Xeon).", "HSE06 levels in VASP, 4 runs (100 atoms): 224 to 320 s each on 16 vCPUs (AMD EPYC, Intel Xeon).", "r²SCAN optical spectrum in VASP, 4 runs (100 atoms): 644 to 1,054 s each on 16 vCPUs (AMD EPYC)."]}